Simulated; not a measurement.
{"property": "capture of carriers at a defect's level", "host": "bixbyite Y₂O₃", "formula": "Y2O3", "space_group": "Ia-3", "defect": "Co on a site of Y", "symbol": "Co_Y", "level": "(-1/-2)", "lies_on": "site 2 of Y's 2 kinds (6 O at a mean 2.28 Å in the crystal)", "series": ["Capture at the levels of Co_Y in bixbyite Y₂O₃", "Capture at the (-1/-2) level of Co_Y in bixbyite Y₂O₃, alone and with a neighbouring defect", "Capture at the (-1/-2) level of defects on a site of Y in bixbyite Y₂O₃", "Capture at the (-1/-2) level of Co on a cation's site, in several hosts"], "method": "Every value is calculated by DFT, and not measured, in our plane-wave PAW DFT code. Each is under its method's name: the screened hybrid HSE06; DD-r²SCAN, which is r²SCAN with a share of 1/ε∞ = 0.267 of unscreened exact exchange; the middle-range hybrid HISS; or plain r²SCAN, whose gap is too narrow. The cell has 160 sites, on r²SCAN's lattice, with one mean-value k-point and smooth cutoffs centred on 510 eV (HSE06 and HISS) and 540 eV (DD-r²SCAN and r²SCAN). Each charge's start came from a search of many sites, shapes and spins in r²SCAN and HSE06. HSE06 relaxed those starts. To find two states that a downhill path joins, one charge's structure is then given the other charge and relaxed. Each method relaxed both states at those spins, and followed each along the line through the minima, with closed shells kept unpolarised. Lower electronic states were searched for at both minima's structures, and not at the other points. The points take a looser SCF tolerance than the default, which moved a test's energy by under 0.2 meV. Where the carrier leaves its orbital on the defect, the difference of the two curves is extended as a straight line. Levels have Kumagai and Oba's correction (Phys. Rev. B 89, 195205), and count from that method's own band edges. The ions beyond the cell are added, as a second vibration that a point charge displaces, to the relaxation energies, Huang–Rhys factors, light, barriers and cross-sections. Cross-sections follow Alkauskas, Yan and Van de Walle (Phys. Rev. B 90, 075202), on each method's anharmonic curves. All take HSE06's electron–phonon coupling with the bands within 26 meV of the edge, uncorrected for the cell's charge, and a point charge's Sommerfeld factor at HSE06's harmonic mean mass. That analysis is by our own code. There is no spin–orbit coupling, dispersion term, vibrational entropy or narrowing of the gap by vibrations.", "lab_check": {"result": "This kind missed most of the marks that were set before it was compared with measurements. Only its levels passed. The figures are HSE06's, mostly for Si, Ge and GaN, and no gate oxide or silicon nitride was checked.", "levels": "Passed in HSE06 and DD-r²SCAN, and missed in the other two. 55 of 57 were found, and missed by 0.13 eV on average (10% of the gap), and by up to 0.67. DD-r²SCAN's missed by 0.13, HISS's by 0.18 and r²SCAN's by 0.28. Differences within a host missed by 0.14 eV, which is 90% of their mean size, though those over 0.2 eV had the right sign in 93% of pairs. The only three in oxides (Ga₂O₃ and ZnO) were all about 0.4 eV too shallow (34 to 71% of their depth). HSE06's gaps of GaN and AlN are 8% too narrow, and the other hybrids' 5 to 16% too wide. Oxides' gaps may be further off.", "relaxation_energies": "Missed. 20 were too large by 0.17 eV on average (53% of the measured mean), as an offset and not a factor, and the other hybrids' were larger still. In GaN about 0.07 eV of that comes from how the measured ones are defined. Changes within a host were good to 28%, and those over 0.1 eV had the right sign in 96% of pairs. Ten phonon energies were 37% too low, largely as they leave out the ions beyond the cell.", "light": "Missed. All 16 energies were too low, by 0.45 eV on average (17%; DD-r²SCAN's missed by 12% and HISS's by 11%) and by up to 1.3 in ZnO, though changes over 0.2 eV within a host all had the right sign. Ten widths in GaN were within 11% on average, but their order was unreliable.", "cross_sections": "Missed badly. 30 of 44 got a value. The 16 that release under three times their relaxation energy were off by a median factor of 10, and by up to 10⁵. The other 14 were off by a median factor of about 6,000, and by up to 10¹⁰ or more, nearly all too low, as were all 7 at attractive centres.", "barriers": "Missed. The cross-sections' own had a value for only 11, which missed by 0.02 eV on average, or as much as their size. Of the 16 classical barriers on the curves, 8 were under 0.1 eV, and the rest were 0.12 to 2.3 eV. So a high barrier or a small cross-section here doesn't show that the real capture is slow."}, "known_error": "A random sample, of 69 levels of 25 defects, was repeated in HSE06 in a cell about twice as large, at one k-point. In gaps over 2 eV the levels moved by 0.3% of the gap on average, the relaxation energies by 1.5% of their mean and the barriers by 5% of theirs. In narrower gaps those were 1.3%, 7% and 27%, the last mostly in a few cases. Cross-sections typically moved under twofold, but at worst by over 10⁵ (in Ge). By the later, fuller set of those repeats, about one in nine distances between the minima, and one in seven Huang–Rhys factors, moved by 10% or more. Searching 26 crossings in all coordinates changed their barriers by about 20% of their mean, and lowered 5 by over 0.1 eV. In a small cell, VASP's HSE06 repeated 172 sums of the two relaxation energies to 0.3% of their mean in the wider gaps, and to 0.5% in the narrower. In one more it ended in another electronic state, and was 55% higher. A barrier that rests on an extended curve is rough. Searching 47 defects again, with three times the random moves, found a state that was over 0.1 eV lower at 5 of their 154 stable charges (3%), all in oxides.", "definitions": "Q is the mass-weighted distance along the straight line from the higher charge's minimum (x = 0) to the lower's (x = 1). A charge's relaxation energy is its energy at the other's structure above its own minimum. Its phonon energy is from the cell's curvature along Q about that minimum, and its Huang–Rhys factor counts the phonons in its relaxation. A barrier on the curves is the least classical energy at which the two states meet, with the carrier at its band's edge. Tunnelling or a crossing off the line can make a real activation energy far lower, and a repulsive centre's field adds to it. Marcus's is (released − λ)²/4λ, for the mean relaxation energy λ, where the two are within twofold. A capture is inverted if it releases more than the final charge's relaxation energy. Light's energies are vertical ones, between the level and that band's edge. They're given where they lie in the gap and both charges keep the carrier on the defect, and don't show that it glows. A width is at half height, for a Gaussian. It takes one vibration along the line for all those in the cell, and so is narrower than they would give wherever soft and stiff ones both take part. A cross-section is for direct capture by many phonons alone, into one final structure, and is the coefficient over √(3kT/m), with the density-of-states mass. It leaves out capture through excited or hydrogen-like states, other vibrations, Auger capture and light, so a real one can be far larger. The carrier is taken to be in its band, though many oxides trap holes by themselves. A host's atom between the sites, with an empty site beside it, has sometimes just swung aside by about 1 Å, with its bonds whole. A small v is a vacancy.", "notes_with_values_in_HSE06_unless_they_name_another_method": ["In this host HSE06 traps a hole with no defect, about 0.13 eV from its band's edge. So a defect binds one only by as much as its level is deeper than that.", "Some of these results are doubtful; see the notes after them."], "band_gap_eV": {"HSE06": 5.66, "DD-r²SCAN": 6.82, "HISS": 6.42, "r²SCAN": 4.67}, "level_above_valence_band_eV": {"HSE06": 4.95, "DD-r²SCAN": 5.96, "HISS": 5.71, "r²SCAN": 3.93}, "distance_between_the_minima_u½Å": {"HSE06": 6.84, "DD-r²SCAN": 6.77, "HISS": 6.67, "r²SCAN": 6.81}, "longest_move_of_an_atom_Å": {"HSE06": 0.82, "DD-r²SCAN": 0.81, "HISS": 0.8, "r²SCAN": 0.82}, "part_of_each_relaxation_energy_from_ions_beyond_the_cell_eV": 0.29, "states": [{"charge": -1, "net_spin_μB": 3, "structure_in_HSE06": "One Co lies on a 6-fold site of Y, with 6 O at 2.13 to 2.46 Å.", "relaxation_energy_eV": {"HSE06": 1.48, "DD-r²SCAN": 1.64, "HISS": 1.56, "r²SCAN": 1.35}, "phonon_energy_meV": {"HSE06": 22, "DD-r²SCAN": 22, "HISS": 23, "r²SCAN": 22}, "Huang_Rhys_factor": {"HSE06": 59.0, "DD-r²SCAN": 64.0, "HISS": 60.0, "r²SCAN": 52.0}}, {"charge": -2, "net_spin_μB": 2, "structure_in_HSE06": "One Co lies 0.87 Å from a 6-fold site of Y, with 3 O at 2.00 to 2.08 Å.", "relaxation_is_a_rough_one_from_an_extended_curve_in": "r²SCAN", "relaxation_energy_eV": {"HSE06": 1.56, "DD-r²SCAN": 1.6, "HISS": 1.59, "r²SCAN": 1.52}, "phonon_energy_meV": {"HSE06": 20, "DD-r²SCAN": 21, "HISS": 20, "r²SCAN": 20}, "Huang_Rhys_factor": {"HSE06": 66.0, "DD-r²SCAN": 67.0, "HISS": 67.0, "r²SCAN": 66.0}}], "electron_capture": {"reaction": "Co_Y(-1) + e⁻ → Co_Y(-2)", "centre": "repulsive", "energy_released_eV": {"HSE06": 0.7, "DD-r²SCAN": 0.85, "HISS": 0.71, "r²SCAN": 0.74}, "barrier_rests_on_an_extended_curve_in": "r²SCAN", "Marcus's_barrier_eV": {"HSE06": 0.11, "DD-r²SCAN": 0.09, "HISS": 0.12, "r²SCAN": 0.08}, "absorbed_light_that_frees_the_carrier_eV": {"HSE06": 2.19, "DD-r²SCAN": 2.49, "HISS": 2.27, "r²SCAN": 2.09}, "direct_multiphonon_cross_section_at_300_K_cm²": {"HSE06": 3.1e-19, "DD-r²SCAN": 6.4e-19, "HISS": 2.6e-19, "r²SCAN": 1e-18}, "its_range_among_the_hybrids_in_decades": 0.4, "in_HSE06": {"coupling_eV_per_u½Å": 0.036, "coupling_taken_at": "Co_Y(-1)", "Sommerfeld_factor_at_300_K": 0.015, "coefficient_at_300_K_cm³_per_s": 5e-12, "cross_section_cm²": {"150 K": 7e-22, "450 K": 3.4e-18}, "its_activation_energy_near_300_K_eV": 0.18}}, "hole_capture": {"reaction": "Co_Y(-2) + h⁺ → Co_Y(-1)", "centre": "attractive", "energy_released_eV": {"HSE06": 4.95, "DD-r²SCAN": 5.96, "HISS": 5.71, "r²SCAN": 3.93}, "barrier_rests_on_an_extended_curve_in": "HSE06, DD-r²SCAN, HISS and r²SCAN", "barrier_on_the_curves_eV": {"HSE06": "over 2.5", "DD-r²SCAN": "over 2.5", "HISS": "over 2.5"}, "Marcus's_barrier_eV": {"HSE06": 1.94, "DD-r²SCAN": "over 2.5", "HISS": "over 2.5", "r²SCAN": 1.08}, "emitted_light_eV": {"HSE06": 3.47, "DD-r²SCAN": 4.32, "HISS": 4.16, "r²SCAN": 2.58}, "its_width_at_0_K_eV": {"HSE06": 0.43, "DD-r²SCAN": 0.45, "HISS": 0.45}, "doubts_on_the_cross_section": "In HSE06 the capture releases over three times its relaxation energy, where one vibration gives far too little, and other routes usually take over. An attractive centre often captures much faster through its hydrogen-like states.", "direct_multiphonon_cross_section_at_300_K_cm²": {"HSE06": "under 1e-24", "DD-r²SCAN": "under 1e-24", "HISS": "under 1e-24", "r²SCAN": "under 1e-24"}, "in_HSE06": {"coupling_eV_per_u½Å": 0.016, "coupling_taken_at": "Co_Y(-1)", "Sommerfeld_factor_at_300_K": 40.0}}, "agreement_between_methods": {"the_level_lies": {"in the gap's upper half": "HSE06, DD-r²SCAN, HISS and r²SCAN"}, "the_lower_barrier_on_the_curves_is": {"the electron's": "HSE06, DD-r²SCAN, HISS and r²SCAN"}, "the_electron's_capture_is": {"not inverted": "HSE06, DD-r²SCAN, HISS and r²SCAN"}, "the_hole's_capture_is": {"inverted": "HSE06, DD-r²SCAN, HISS and r²SCAN"}, "range_of_λ_among_the_hybrids_as_percent_of_its_mean": 6}, "atoms_in_HSE06": {"orbital_that_takes_the_carrier": "By Löwdin's projections at x = 0.43 and one k-point, which can make like atoms differ, it has 73% on Co1 (mostly d) and 6% on Y3 (mostly d), and 1% on the half of the atoms that is furthest from the defect.", "bonds_and_near_distances_that_change_most_Å_from_-1_to_-2": ["O3–Co1 2.255 → 3.462", "O4–Co1 2.259 → 2.021", "O1–Co1 2.128 → 2.003", "Y1–O3 2.254 → 2.144", "Y4–O3 2.229 → 2.129", "Y2–O3 2.301 → 2.214"], "columns": "atom | place at x = 0, in Å from the defect's middle | move to x = 1, in Å | moments at x = 0 and 1, in μB | Bader charges likewise", "nearest_atoms": ["Co1 | 0.00 0.00 0.00 | -0.55 -0.42 0.45 | 2.75 2.13 | 1.39 0.75", "O1 | -1.02 1.13 1.49 | -0.03 0.05 0.06 | 0.04 0.02 | -1.45 -1.44", "O2 | 1.01 -1.13 1.49 | 0.04 -0.05 0.05 | 0.04 0.02 | -1.45 -1.45", "O3 | 1.36 1.57 -0.87 | 0.19 0.28 -0.23 | 0.04 0.00 | -1.47 -1.45", "O4 | -1.36 -1.58 -0.87 | -0.01 -0.07 -0.05 | 0.03 0.01 | -1.47 -1.45", "O5 | -1.54 1.32 -1.39 | -0.10 0.08 -0.08 | 0.03 0.01 | -1.46 -1.47", "O6 | 1.54 -1.32 -1.39 | 0.15 -0.10 -0.11 | 0.03 0.01 | -1.46 -1.47", "Y1 | 0.00 2.59 -2.34 | 0.00 0.01 -0.02 | 0.00 0.00 | 2.24 2.24", "Y2 | 2.61 0.33 -2.35 | 0.00 0.04 0.00 | 0.00 0.00 | 2.23 2.23", "Y3 | -0.01 -2.62 2.87 | -0.04 0.02 -0.03 | 0.00 -0.05 | 2.24 2.21", "Y4 | 2.97 2.63 0.26 | 0.04 0.04 -0.02 | 0.00 0.00 | 2.23 2.22"]}, "curves_in_HSE06": {"columns": "x | Q in u½Å | the cell's energy in eV above its own minimum, of Co_Y(-1) | of Co_Y(-2). Brackets mark a point that the curve leaves out, as one charge's electrons are changing their state there or before it, and a dash one that wasn't obtained.", "points": ["-0.58 | -3.99 | 2.705 | –", "-0.49 | -3.35 | 1.493 | –", "-0.37 | -2.54 | 0.646 | –", "-0.28 | -1.95 | 0.313 | (1.525)", "0.00 | 0.00 | 0.000 | 1.265", "0.14 | 0.98 | 0.038 | 1.039", "0.29 | 1.95 | 0.131 | 0.793", "0.43 | 2.93 | 0.263 | 0.552", "0.57 | 3.91 | 0.431 | 0.337", "0.71 | 4.88 | 0.639 | 0.162", "0.86 | 5.86 | 0.891 | 0.044", "1.00 | 6.84 | 1.192 | 0.000", "1.26 | 8.61 | 1.951 | 0.176", "1.47 | 10.06 | 2.827 | 0.623", "1.69 | 11.58 | (3.910) | 1.278", "1.99 | 13.62 | – | 2.696"]}, "host_crystal": {"primitive_cell_Å": ["5.3045 5.3045 5.3045", "5.3045 -5.3045 -5.3045", "-5.3045 5.3045 -5.3045"], "supercell_matrix": [[-1, 1, 0], [0, -1, 1], [1, 2, 1]], "nearest_image_Å": 15, "means_over_directions_in_r²SCAN": {"optical_permittivity": 3.75, "static_permittivity": 12.8, "mean_longitudinal_optical_phonon_meV": 74}, "masses_of_one_band_and_valley_in_HSE06": {"electron": {"density_of_states": 0.52, "harmonic_mean": 0.52}, "hole": {"density_of_states": 2.9, "harmonic_mean": 2.5}}}, "notes_on_the_results": {"notes_with_values_in_HSE06_unless_they_name_another_method": ["This Co_Y(-1) lies 0.05 eV above the lowest that was found at that charge, which lies on site 1 of Y's 2 kinds (6 O at a mean 2.28 Å in the crystal). The level between the two charges' lowest states, which needs a change of site, is at 5.00 eV from the valence band's edge.", "At the other charge's structure Co_Y(-2) has a lower electronic state than the one whose values are given: by 0.21 eV in DD-r²SCAN (net spin 4 μB).", "In HSE06, DD-r²SCAN and r²SCAN a second electron changes its orbital between the two states, so a real capture probably passes through an excited state.", "In HSE06, DD-r²SCAN, HISS and r²SCAN an atom moves by over 0.6 Å, so one straight vibration describes the change only roughly.", "In r²SCAN the carrier changes its orbital on the defect between the minima. The curves keep to one orbital, so barriers beyond that change are less sure."]}, "run_times": ["HSE06 relaxation and search for lower electronic states in our DFT code, 3 runs (160 atoms): 55 to 96 s each on one H100.", "HSE06 in our DFT code: both charges' relaxations, the points of both curves, and the searches for lower electronic states (160 atoms): 551 s on one H100.", "HSE06 relaxation of the perfect supercell, and band edges in the primitive cell, in our DFT code (160 atoms): 20 s on one H200.", "HSE06 electron–phonon couplings with the band edges in our DFT code (160 atoms): 232 s on one H100.", "DD-r²SCAN in our DFT code: both charges' relaxations, the points of both curves, and the searches for lower electronic states (160 atoms): 804 s on one H100.", "DD-r²SCAN relaxation of the perfect supercell, and band edges in the primitive cell, in our DFT code (160 atoms): 20 s on one H200.", "HISS in our DFT code: both charges' relaxations, the points of both curves, and the searches for lower electronic states (160 atoms): 711 s on one H100.", "HISS relaxation of the perfect supercell, and band edges in the primitive cell, in our DFT code (160 atoms): 37 s on one H200.", "r²SCAN in our DFT code: both charges' relaxations, the points of both curves, and the searches for lower electronic states (160 atoms): 3,040 s on 32 vCPUs (AMD EPYC 9755).", "r²SCAN relaxation of the perfect supercell, and band edges in the primitive cell, in our DFT code (160 atoms): 18 s on 32 vCPUs (AMD EPYC)."]}